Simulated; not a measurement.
{"material": "Hf0.5Zr0.5O2 with Ce on 6.25% of the cation sites, as a (111) film at -3% biaxial strain", "series": ["Hf0.5Zr0.5O2 with 2 X on cation sites, in a cell of 32 formula units, as a (111) film at -3% strain: the element X changes", "Hf0.5Zr0.5O2 with 2 Ce on cation sites, in a cell of 32 formula units, as a (111) film: the strain changes", "Fluorite oxides with 2 Ce on cation sites, in a cell of 32 formula units, as a (111) film at -3% strain: the host changes"], "method": "Plane-wave PAW DFT in our DFT code, with static nuclei, in a neutral periodic cell of 32 formula units, Hf15Zr15Ce2O64. Structures were searched with the learned potential PET-MAD, which also proposed the steps, and relaxed on r²SCAN+rVV10's forces at the k-point (¼, ¼, ¼). Values in r²SCAN, PBEsol and LDA are each relaxed again in that functional, on its own lattice, and HSE06's are single points on the r²SCAN+rVV10 structures. Energies, gaps and charges are taken on four k-points that include Γ, after a search for lower electronic states, which also tries spin in the main method, and in the others if the gap is narrow. A gap is between the last filled and the first empty level there, a defect's included. The smooth cutoff is centred at 570 eV, or 510 eV in HSE06. The film is a bulk cell with no surfaces, whose plane is held at this strain from the same composition's stress-free polar phase (positive is tensile). It can stretch and shear out of that plane. The polar phase's long axis is a, its polar and spacer layers alternate along b, and its polar axis is c. Space groups are those of the pure oxides. The starting state was tested for a plateau by relaxing its atoms further, towards 0.001 eV/Å, and then its cell if they moved, and any fall of over 0.5 meV per formula unit was kept. The reversed states and any minimum on a route weren't tested so. The cations are in one fixed quasi-random arrangement. Coordinations are Hoppe's effective ones, with their weighted bond lengths. The dopants' and vacancies' sites aren't searched again in the reversed state, so it can differ in energy. Uniform reversal is a climbing elastic band on which the rows of anions along c are held in step, as is the ions' net shift along a and b. The atoms are otherwise free. A barrier is its top over the starting state. That top wasn't tested for a second unstable direction, so a lower way may lie beside it. The polarisation is half the charge that a reversal moves along c, by Berry phases. Those phases, and the images' and the reversed state's energies, are at (¼, ¼, ¼). The steepest slope is the field along c at which the band's own path would run downhill throughout. Nothing is relaxed in a field, so it only estimates the intrinsic coercive field. Real films switch by nuclei and moving walls, at lower fields. The free path holds no atoms, and its barrier depends on the cell's size. It was searched with PET-MAD, on which its way between the saddles rests. The other methods have only the saddle that is highest in the main one.", "known_errors": ["The checks against measurements give mean differences, for r²SCAN+rVV10 unless another method is named. Our marks were set beforehand. A value's is in brackets, and changes between compositions or stresses have to be within 50% of their size, with 80% going the right way.", "The polarisation by the tetragonal route, against spontaneous ones inferred from Y-doped HfO2 films: 12% off on 3 values (mark 20%). This met our marks.", "That polarisation, against √3 times the remanent one of (111) HfO2 films with Ce, Y or Zr: 2.1 times as large on 5 values (mark 20%); the changes are 46% off; 2 of 2 go the right way. This missed our marks. A remanent value counts only the part of a film that is polar and switches.", "The steepest slope of a uniform reversal's energy against its polarisation, on the route where it's least, against the coercive fields along c of (111) HfO2 films with Ce, Y or Zr: 7.7 times as large on 5 values (mark 50%). This missed our marks. Films switch by nuclei and moving walls.", "Barriers have no measured values. Other dopants weren't checked, nor the effects of vacancies or strain.", "VASP's r²SCAN+rVV10 differs by 4% on 22 barriers (of 74 meV per formula unit on average).", "In undoped crystals, on 24 barriers (of 106 meV per formula unit on average), the differences from the RPA are 5% for r²SCAN+rVV10, 7% for r²SCAN, 5% for PBEsol, 9% for LDA and 12% for HSE06.", "The free path is searched twice, the second time harder, and the lower sound one is kept. ", "Our DFT code warns that the Berry phases' mesh is coarse, but 2×2×4 k-points changed 15 polarisations by 0.3% at most.", "Another quasi-random arrangement of the dopants changed 48 uniform barriers by 11% on average, and 37 meV per formula unit at most."], "doubts": ["Some of these results are doubtful; see the notes after them."], "starting_state": {"r²SCAN+rVV10": {"a_b_c_A": [5.193, 5.023, 5.054], "angles_deg": [87.5, 87.8, 87.9], "volume_per_cation_site_A3": 32.88, "by_element": {"Ce": {"coordination": 6.7, "bond_A": 2.245, "bader_charge_e": 2.41}, "Hf": {"coordination": 6.7, "bond_A": 2.112, "bader_charge_e": 2.72}, "Zr": {"coordination": 6.8, "bond_A": 2.125, "bader_charge_e": 2.68}, "O": {"coordination": 3.4, "bond_A": 2.123, "bader_charge_e": -1.34}}, "mean_anion_shifts_from_fluorite_A": {"tetragonal_along_a": 0.341, "polar_along_c": 0.289, "antipolar_along_c": 0.283}, "mean_stress_in_the_plane_GPa": -12.9}, "gap_eV": {"r²SCAN+rVV10": 2.51, "HSE06": 4.14}}, "uniform_reversal": {"by the tetragonal structure": {"motion": "The threefold oxygens go back through their fluorite sites, and the same layers end polar.", "barrier_meV_per_formula_unit": {"r²SCAN+rVV10": 40.4, "r²SCAN": 34.3, "PBEsol": 35.5, "LDA": 39.2, "HSE06": 28.8}, "polarisation_uC_per_cm2": {"r²SCAN+rVV10": 57.4, "r²SCAN": 54.8, "PBEsol": 56.8, "LDA": 59.1}, "steepest_slope_as_a_field_there_and_back_MV_per_cm": {"r²SCAN+rVV10": [12.7, 8.3], "r²SCAN": [14.2, 7.2], "PBEsol": [12.9, 7.7], "LDA": [12.1, 8.2]}, "reversed_state's_energy_meV_per_formula_unit": {"r²SCAN+rVV10": 11.9, "r²SCAN": 12.7, "PBEsol": 12.0, "LDA": 12.4}, "r²SCAN+rVV10": {"band": "It began as a straight one by the undistorted tetragonal structure, since a band by way of the relaxed tetragonal minimum was higher.", "note": "A structure on the way lies below both polar states, so they're only metastable against it.", "polarisation_normal_to_the_film_uC_per_cm2": 34.7, "anions'_mean_travel_against_the_cations_A": 0.6, "effective_charge_of_an_anion_over_that_travel_e": -1.96, "images": {"charge_switched_uC_per_cm2": [0.0, 7.3, 15.2, 24.6, 36.2, 47.4, 56.6, 65.5, 76.6, 88.1, 98.2, 107.0, 114.8], "energy_meV_per_formula_unit": [0.0, 5.1, 15.1, 19.8, 9.5, -6.9, -10.4, 8.4, 31.8, 40.5, 32.5, 18.0, 11.9], "largest_force_left_eV_per_A": 0.05}}, "top": {"r²SCAN+rVV10": {"a_b_c_A": [5.251, 5.044, 5.081], "angles_deg": [87.0, 86.9, 87.0], "volume_per_cation_site_A3": 33.51, "by_element": {"Ce": {"coordination": 6.8, "bond_A": 2.252, "bader_charge_e": 2.41}, "Hf": {"coordination": 6.2, "bond_A": 2.1, "bader_charge_e": 2.72}, "Zr": {"coordination": 6.4, "bond_A": 2.121, "bader_charge_e": 2.69}, "O": {"coordination": 3.2, "bond_A": 2.117, "bader_charge_e": -1.34}}, "mean_anion_shifts_from_fluorite_A": {"tetragonal_along_a": 0.323, "polar_along_c": -0.168, "antipolar_along_c": -0.147}, "mean_stress_in_the_plane_GPa": -10.0}, "gap_eV": {"r²SCAN+rVV10": 2.65, "HSE06": 4.29}}}, "with the layers changing roles": {"motion": "The spacer layers turn polar as the polar ones turn into spacers. Halfway is the Pbcn structure, or the tetragonal one where the antipolar shift vanishes.", "barrier_meV_per_formula_unit": {"r²SCAN+rVV10": 19.6, "r²SCAN": 14.6, "PBEsol": 16.1, "LDA": 17.0, "HSE06": 9.0}, "HSE06_along_the_band": {"about": "The r²SCAN+rVV10 top is image 2, where the start is 0. HSE06 was run on each inner image whose r²SCAN+rVV10 energy over the start is positive and exceeds 80% of HSE06's at that top, and its highest counts as its top. Its own path wasn't relaxed.", "energy_by_image_meV_per_formula_unit": {"1": 2.1, "2": 9.0, "3": 2.2, "9": -0.4, "10": 6.1, "11": 0.7}}, "polarisation_uC_per_cm2": {"r²SCAN+rVV10": 54.7, "r²SCAN": 52.5, "PBEsol": 54.6, "LDA": 56.5}, "steepest_slope_as_a_field_there_and_back_MV_per_cm": {"r²SCAN+rVV10": [6.8, 7.8], "r²SCAN": [6.8, 7.8], "PBEsol": [7.1, 7.8], "LDA": [7.4, 8.3]}, "reversed_state's_energy_meV_per_formula_unit": {"r²SCAN+rVV10": -1.6, "r²SCAN": -1.6, "PBEsol": -1.4, "LDA": -1.6}, "antipolar_shift_near_halfway_A": {"r²SCAN+rVV10": 0.02, "r²SCAN": 0.02, "PBEsol": 0.02, "LDA": 0.02}, "r²SCAN+rVV10": {"note": "A structure on the way lies below both polar states, so they're only metastable against it.", "polarisation_normal_to_the_film_uC_per_cm2": 33.1, "anions'_mean_travel_against_the_cations_A": 0.572, "effective_charge_of_an_anion_over_that_travel_e": -1.96, "images": {"charge_switched_uC_per_cm2": [0.0, 10.6, 23.1, 33.2, 43.9, 51.6, 53.7, 57.0, 65.0, 75.8, 86.2, 99.0, 109.5], "energy_meV_per_formula_unit": [0.0, 9.5, 19.8, 13.3, -2.9, -12.4, -13.4, -12.2, -3.2, 10.7, 16.2, 7.4, -1.6], "largest_force_left_eV_per_A": 0.04}}, "top": {"r²SCAN+rVV10": {"a_b_c_A": [5.236, 5.052, 5.092], "angles_deg": [86.8, 87.0, 87.1], "volume_per_cation_site_A3": 33.54, "by_element": {"Ce": {"coordination": 7.0, "bond_A": 2.265, "bader_charge_e": 2.41}, "Hf": {"coordination": 6.3, "bond_A": 2.103, "bader_charge_e": 2.72}, "Zr": {"coordination": 6.4, "bond_A": 2.122, "bader_charge_e": 2.69}, "O": {"coordination": 3.2, "bond_A": 2.12, "bader_charge_e": -1.34}}, "mean_anion_shifts_from_fluorite_A": {"tetragonal_along_a": 0.316, "polar_along_c": 0.164, "antipolar_along_c": 0.147}, "mean_stress_in_the_plane_GPa": -9.1}, "gap_eV": {"r²SCAN+rVV10": 2.57, "HSE06": 4.16}}}, "across the cation planes": {"motion": "The threefold oxygens go on through a plane of cations, by the Pbcm structure. That moves charge the opposite way to the other two routes.", "barrier_meV_per_formula_unit": {"r²SCAN+rVV10": 115.5, "r²SCAN": 131.2, "PBEsol": 119.8, "LDA": 113.8, "HSE06": 146.5}, "polarisation_uC_per_cm2": {"r²SCAN+rVV10": 65.7, "r²SCAN": 67.6, "PBEsol": 66.5, "LDA": 66.3}, "steepest_slope_as_a_field_there_and_back_MV_per_cm": {"r²SCAN+rVV10": [15.5, 13.8], "r²SCAN": [16.2, 15.0], "PBEsol": [16.0, 14.5], "LDA": [16.1, 14.5]}, "reversed_state's_energy_meV_per_formula_unit": {"r²SCAN+rVV10": 8.7, "r²SCAN": 9.6, "PBEsol": 9.1, "LDA": 9.5}, "r²SCAN+rVV10": {"polarisation_normal_to_the_film_uC_per_cm2": 39.7, "anions'_mean_travel_against_the_cations_A": 0.662, "effective_charge_of_an_anion_over_that_travel_e": -2.03, "images": {"charge_switched_uC_per_cm2": [0.0, 7.4, 17.0, 29.0, 43.8, 61.7, 80.9, 96.7, 111.7, 123.4, 131.3], "energy_meV_per_formula_unit": [0.0, 5.7, 25.4, 61.9, 101.7, 115.8, 109.6, 83.0, 42.0, 15.7, 8.7], "largest_force_left_eV_per_A": 0.06}}, "top": {"r²SCAN+rVV10": {"a_b_c_A": [5.194, 4.984, 4.993], "angles_deg": [88.6, 88.5, 88.3], "volume_per_cation_site_A3": 32.28, "by_element": {"Ce": {"coordination": 6.6, "bond_A": 2.251, "bader_charge_e": 2.39}, "Hf": {"coordination": 6.4, "bond_A": 2.11, "bader_charge_e": 2.71}, "Zr": {"coordination": 6.3, "bond_A": 2.124, "bader_charge_e": 2.67}, "O": {"coordination": 3.2, "bond_A": 2.115, "bader_charge_e": -1.34}}, "mean_anion_shifts_from_fluorite_A": {"tetragonal_along_a": 0.396, "polar_along_c": 0.596, "antipolar_along_c": 0.6}, "mean_stress_in_the_plane_GPa": -9.4}, "gap_eV": {"r²SCAN+rVV10": 2.37, "HSE06": 3.99}}}}, "easiest_uniform_route": {"r²SCAN+rVV10": "with the layers changing roles", "r²SCAN": "with the layers changing roles", "PBEsol": "with the layers changing roles", "LDA": "with the layers changing roles", "HSE06": "with the layers changing roles"}, "lowest_free_path_found": {"search": "PET-MAD relaxed 14 paths, towards 3 reversed states. The one that was kept, by its r²SCAN+rVV10 top, began as the route with the layers changing roles, taken as a moving front. It has 2 high summits in PET-MAD, of which r²SCAN+rVV10 refined 1.", "barrier_meV_per_formula_unit": {"r²SCAN+rVV10": 10.0, "r²SCAN": 7.9, "PBEsol": 7.2, "LDA": 5.7, "HSE06": 4.6}, "PET-MAD": {"deepest_well_on_the_way_under_both_polar_states_meV_per_formula_unit": 54}, "r²SCAN+rVV10": {"barrier_eV_per_cell": 0.32, "barrier_over_the_lowest_uniform_one": 0.51, "rows_of_oxygen_at_the_top": {"under a fifth of the way": 10, "on their way": 5, "over four fifths of the way": 1}}, "top": {"r²SCAN+rVV10": {"a_b_c_A": [5.184, 5.059, 5.099], "angles_deg": [86.6, 87.5, 87.6], "volume_per_cation_site_A3": 33.31, "by_element": {"Ce": {"coordination": 7.2, "bond_A": 2.275, "bader_charge_e": 2.41}, "Hf": {"coordination": 6.6, "bond_A": 2.111, "bader_charge_e": 2.72}, "Zr": {"coordination": 6.6, "bond_A": 2.128, "bader_charge_e": 2.69}, "O": {"coordination": 3.3, "bond_A": 2.127, "bader_charge_e": -1.34}}, "mean_anion_shifts_from_fluorite_A": {"tetragonal_along_a": 0.309, "polar_along_c": 0.205, "antipolar_along_c": 0.169}, "mean_stress_in_the_plane_GPa": -9.6}, "gap_eV": {"r²SCAN+rVV10": 2.44, "HSE06": 3.99}}}, "changes": {"from": "Hf0.5Zr0.5O2 with Ce on 6.25% of the cation sites, as a (111) film at 0% biaxial strain", "the barrier to uniform reversal by the tetragonal structure, in meV per formula unit": {"r²SCAN+rVV10": -11.7, "r²SCAN": -17.0, "PBEsol": -12.6, "LDA": -5.8, "HSE06": -21.0, "methods_agree_on_the_sign": "yes"}, "the barrier to uniform reversal with the layers changing roles, in meV per formula unit": {"r²SCAN+rVV10": -31.1, "r²SCAN": -36.0, "PBEsol": -30.7, "LDA": -25.7, "HSE06": -39.6, "methods_agree_on_the_sign": "yes"}, "the barrier to uniform reversal across the cation planes, in meV per formula unit": {"r²SCAN+rVV10": -33.9, "r²SCAN": -30.2, "PBEsol": -33.0, "LDA": -38.1, "HSE06": -33.1, "methods_agree_on_the_sign": "yes"}, "the barrier on the lowest free path found, in meV per formula unit": {"r²SCAN+rVV10": -38.1, "r²SCAN": -40.7, "PBEsol": -37.1, "LDA": -33.6, "HSE06": -42.5, "methods_agree_on_the_sign": "yes"}, "the polarisation that reverses by the tetragonal structure, in μC/cm²": {"r²SCAN+rVV10": 5.9, "r²SCAN": 5.4, "PBEsol": 5.0, "LDA": 5.4, "methods_agree_on_the_sign": "yes"}, "the polarisation that reverses across the cation planes, in μC/cm²": {"r²SCAN+rVV10": -2.8, "r²SCAN": -2.4, "PBEsol": -2.1, "LDA": -2.2, "methods_agree_on_the_sign": "yes"}}, "r²SCAN+rVV10_structure_at_the_top_with_the_layers_changing_roles": {"cell_A": [[10.464, 0.268, 0.301], [0.239, 10.097, 0.301], [0.239, 0.268, 10.178]], "fractional_positions": {"Ce": "0.0070 0.9974 0.0132; 0.2448 0.5038 0.2656", "Hf": "0.0020 0.9980 0.5068; 0.9874 0.2454 0.7527; 0.0005 0.4980 0.5091; 0.9862 0.7385 0.2555; 0.2681 0.2506 0.5156; 0.2706 0.7545 0.5169; 0.4869 0.2420 0.2507; 0.4893 0.2429 0.7534; 0.5056 0.4963 0.0040; 0.5090 0.5044 0.5050; 0.4902 0.7456 0.2515; 0.7428 0.0128 0.7594; 0.7637 0.2530 0.0132; 0.7600 0.2503 0.5132; 0.7648 0.7473 0.0103", "Zr": "0.9864 0.2446 0.2585; 0.0071 0.5012 0.0049; 0.9893 0.7440 0.7495; 0.2422 0.0082 0.2648; 0.2393 0.0153 0.7552; 0.2622 0.2434 0.0061; 0.2396 0.5134 0.7590; 0.2667 0.7478 0.0139; 0.5092 0.0000 0.0055; 0.5085 0.0013 0.5070; 0.4910 0.7430 0.7559; 0.7390 0.0129 0.2584; 0.7394 0.5117 0.2593; 0.7413 0.5110 0.7594; 0.7616 0.7519 0.5124", "O": "0.1419 0.1373 0.1371; 0.0979 0.1295 0.3836; 0.1388 0.1465 0.6315; 0.1135 0.1468 0.8796; 0.0813 0.3924 0.1634; 0.1534 0.3831 0.4243; 0.0779 0.4064 0.6748; 0.1729 0.4002 0.9182; 0.1340 0.6425 0.1292; 0.0984 0.6328 0.3880; 0.1437 0.6453 0.6315; 0.1032 0.6366 0.8805; 0.0924 0.8911 0.1804; 0.1694 0.8961 0.4240; 0.0833 0.9043 0.6704; 0.1760 0.8929 0.9091; 0.3930 0.1115 0.1369; 0.3528 0.1219 0.3853; 0.3930 0.1176 0.6354; 0.3583 0.1106 0.8835; 0.3402 0.3528 0.1514; 0.4137 0.3655 0.4074; 0.3319 0.3577 0.6638; 0.4239 0.3518 0.9108; 0.3992 0.6186 0.1319; 0.3616 0.6259 0.3906; 0.3947 0.6156 0.6382; 0.3551 0.6127 0.8867; 0.3360 0.8571 0.1637; 0.4218 0.8639 0.4085; 0.3391 0.8627 0.6610; 0.4274 0.8511 0.9170; 0.6379 0.1427 0.1335; 0.6017 0.1410 0.3854; 0.6403 0.1374 0.6350; 0.6055 0.1364 0.8831; 0.5822 0.3987 0.1660; 0.6642 0.3968 0.4145; 0.5834 0.3943 0.6627; 0.6677 0.3948 0.9133; 0.6415 0.6428 0.1353; 0.6050 0.6411 0.3852; 0.6403 0.6360 0.6331; 0.6054 0.6347 0.8857; 0.5880 0.8989 0.1671; 0.6692 0.8986 0.4133; 0.5891 0.8940 0.6639; 0.6719 0.8954 0.9128; 0.8846 0.1234 0.1430; 0.8489 0.1143 0.3907; 0.8922 0.1185 0.6360; 0.8517 0.1209 0.8820; 0.8311 0.3629 0.1600; 0.9131 0.3575 0.4135; 0.8339 0.3607 0.6597; 0.9229 0.3524 0.9155; 0.8908 0.6169 0.1352; 0.8524 0.6159 0.3855; 0.8910 0.6184 0.6347; 0.8532 0.6115 0.8852; 0.8389 0.8625 0.1573; 0.9217 0.8541 0.4119; 0.8366 0.8649 0.6566; 0.9173 0.8481 0.9079"}}, "notes_on_the_results": {"doubts": ["In PET-MAD the free path passes through a structure 54 meV per formula unit below both polar states. The barrier that is given counts from the start, and the climb out of that structure is larger.", "On the free path HSE06 has only a point at the r²SCAN+rVV10 top, and is much lower there. Its own top may lie elsewhere on that path and be higher."]}, "run_times": ["tighter r²SCAN+rVV10 relaxations of the phases in our DFT code, 5 runs (96 atoms): 79 to 382 s each on 8 vCPUs (AMD EPYC, Intel Xeon).", "one route's r²SCAN+rVV10 relaxations and elastic bands in our DFT code, with starts and steps from PET-MAD, 4 runs (96 atoms): 695 to 2,801 s each on 8 vCPUs (AMD EPYC, Intel Xeon).", "a search for paths with PET-MAD, and its r²SCAN+rVV10 saddles in our DFT code, 2 runs (96 atoms): 1,334 to 1,357 s each on 16 vCPUs (Intel Xeon).", "r²SCAN+rVV10 single points in our DFT code, with a search for lower electronic states and Bader charges (96 atoms): 1,974 s on 8 vCPUs (AMD EPYC).", "the phases, bands and saddle relaxed again in r²SCAN, in our DFT code, with steps from PET-MAD (96 atoms): 2,582 s on 8 vCPUs (Intel Xeon).", "tighter r²SCAN relaxations of the phases in our DFT code (96 atoms): 165 s on 8 vCPUs (AMD EPYC).", "r²SCAN single points in our DFT code, with a search for lower electronic states (96 atoms): 699 s on 8 vCPUs (AMD EPYC).", "the phases, bands and saddle relaxed again in PBEsol, in our DFT code, with steps from PET-MAD (96 atoms): 2,843 s on 8 vCPUs (Intel Xeon).", "tighter PBEsol relaxations of the phases in our DFT code (96 atoms): 186 s on 8 vCPUs (AMD EPYC).", "PBEsol single points in our DFT code, with a search for lower electronic states (96 atoms): 1,198 s on 8 vCPUs (Intel Xeon).", "the phases, bands and saddle relaxed again in LDA, in our DFT code, with steps from PET-MAD (96 atoms): 1,394 s on 8 vCPUs (AMD EPYC).", "tighter LDA relaxations of the phases in our DFT code (96 atoms): 240 s on 8 vCPUs (Intel Xeon).", "LDA single points in our DFT code, with a search for lower electronic states (96 atoms): 357 s on 8 vCPUs (AMD EPYC).", "HSE06 single points in our DFT code, with a search for lower electronic states (96 atoms): 3,186 s on 16 vCPUs (AMD EPYC).", "r²SCAN+rVV10 single points in our DFT code, with a search for lower electronic states and Berry phases (96 atoms): 2,397 s on 8 vCPUs (AMD EPYC).", "r²SCAN single points in our DFT code, with a search for lower electronic states and Berry phases (96 atoms): 5,881 s on 8 vCPUs (Intel Xeon).", "PBEsol single points in our DFT code, with a search for lower electronic states and Berry phases (96 atoms): 1,958 s on 8 vCPUs (AMD EPYC).", "LDA single points in our DFT code, with a search for lower electronic states and Berry phases (96 atoms): 3,088 s on 8 vCPUs (Intel Xeon).", "HSE06 single points in our DFT code, with a search for lower electronic states (96 atoms): 90 s on one H100."]}